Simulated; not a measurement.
{"material": "BaNi2P2", "space_group": "I4/mmm (139)", "method": "Plane-wave PAW DFT in our DFT code, on a perfect, fully ordered crystal, which may really be disordered, or stable only at another pressure or temperature. The main method, r²SCAN, relaxed it at 0 K within its space group, and searched its primitive cell for a lower electronic or magnetic state. Its Fermi surface is in r²SCAN, PBEsol, LAK (the meta-GGA of Lebeda, Aschebrock and Kümmel), HSE06 and r²SCAN with spin–orbit coupling, all from that structure and any moments, with no further search. Spin–orbit coupling is left out unless it's named. The interpolated bands were cut into sheets at a row of energies, for a thermal mean at 295 K, and Chambers's formula was summed over the electrons' semiclassical orbits on them, without magnetic breakdown. Except in any section on phonons, the scattering isn't calculated. Every state is assumed to have either the same mean free path λ or the same relaxation time, whose size then cancels from the weak-field Hall coefficient.", "definitions": "The Hall tensor R is that of E = (R B) × J, and is negative for electrons. Its mean is a third of its trace. The Hall density is 1/|eR|, from that mean, and counts the carriers only for a single round pocket. ρλ is the resistivity times an equal path, and its mean is that of the mean conductivity. The Hall mobility is the size of the mean R over the mean resistivity, so in an anisotropic metal it mixes directions. It's left out where the anisotropy is extreme, or puts it above the mobility for every choice of axes. The ballistic conductance is per area of the named plane. x lies along a, y in the plane of a and b, and z at right angles to both.", "tests": "Our tests, as shares of a Hall tensor's largest component (or of 0.5e-10 m³/C, if that is more), for assumed scattering: in the main method, finer meshes and sheets moved about 4,000 metals' tensors at 0 K by a median 0.3%, about one in 100 by over 10%, and the worst by 56%. Our own sum over the triangles stands in for the orbits where the usual sheets failed, where ρλ differs over tenfold between directions, or where the tensors at 0 and 295 K lie very far apart. In PBEsol, VASP with BoltzTraP2 repeated 131 cells of up to 8 atoms within a median 2.5% for equal paths and 5% for equal times, though a tenth were over about 20% off, and the worst 73%. The finer settings moved the mean transverse magnetoresistance at 100 T nm by a median 0.3% of itself and up to 20%, where it's over 0.001%. HSE06's k-mesh is twice as coarse as the others', and neither it nor the phonons' meshes were tested.", "lab_check": "Our Hall coefficients missed their lab check, which was fixed beforehand for equal paths. In 15 nonmagnetic compounds at room temperature, two of them silicides and none an aluminide, the main method's differed from the measured ones by a median 59%, with one sign wrong, and 5 of 14 elements' signs were wrong too. For equal times the compounds' differed by 57%, with no sign wrong. With the phonons' own scattering they differed by 39%, with no sign wrong, in the 14 that gave a value. Most of the measurements are of films or were read off figures, and three doubtful ones were left out. Other studies of three of our worst misses, which we looked for only afterwards, differ from those used by up to tenfold and lie nearer to ours, so these figures may overstate our errors up to twofold.", "series": ["Crystals in I4/mmm with 2 Ni, 2 P and 1 X in the primitive cell: Hall coefficients", "Crystals in I4/mmm with 1 Ba, 2 P and 2 X in the primitive cell: Hall coefficients", "Crystals in I4/mmm with 1 Ba, 2 Ni and 2 X in the primitive cell: Hall coefficients"], "doubts": ["Some of these results are doubtful; see the notes after them."], "with_the_phonons'_scattering": "Its phonons weren't calculated, so its stability is unchecked too.", "Hall_coefficient_at_295_K_for_assumed_scattering_1e-10_m3_C": {"r²SCAN": {"equal_mean_free_paths": {"field along a": -1.08, "field along c": 0.419, "mean": -0.58}, "equal_relaxation_times": {"field along a": -0.809, "field along c": -0.182, "mean": -0.6}}, "PBEsol": {"equal_mean_free_paths": {"field along a": -1.01, "field along c": 0.517, "mean": -0.503}, "equal_relaxation_times": {"field along a": -0.891, "field along c": -0.005, "mean": -0.596}}, "LAK": {"equal_mean_free_paths": {"field along a": -1.13, "field along c": 0.374, "mean": -0.627}, "equal_relaxation_times": {"field along a": -0.745, "field along c": -0.311, "mean": -0.601}}, "HSE06": {"equal_mean_free_paths": {"field along a": -1.25, "field along c": 0.368, "mean": -0.713}, "equal_relaxation_times": {"field along a": -0.686, "field along c": -0.361, "mean": -0.578}}, "r²SCAN with spin–orbit coupling": {"equal_mean_free_paths": {"field along a": -1.18, "field along c": 0.403, "mean": -0.65}, "equal_relaxation_times": {"field along a": -0.789, "field along c": -0.26, "mean": -0.613}}}, "its_mean_for_equal_paths": {"sign": "All 5 methods with a value have it negative, though they share that assumption.", "range_across_methods_1e-10_m3_C": 0.21, "as_percent_of_their_mean_size": 34.0}, "from_that_mean": {"r²SCAN": {"sign": "as of electrons", "Hall_density_1e22_per_cm3": 10.8, "Hall_density_per_atom": 1.97, "Hall_mobility_for_each_nm_of_path_cm2_V_s": 0.552}, "PBEsol": {"sign": "as of electrons", "Hall_density_1e22_per_cm3": 12.4, "Hall_density_per_atom": 2.28, "Hall_mobility_for_each_nm_of_path_cm2_V_s": 0.493}, "LAK": {"sign": "as of electrons", "Hall_density_1e22_per_cm3": 9.95, "Hall_density_per_atom": 1.83, "Hall_mobility_for_each_nm_of_path_cm2_V_s": 0.589}, "HSE06": {"sign": "as of electrons", "Hall_density_1e22_per_cm3": 8.76, "Hall_density_per_atom": 1.61, "Hall_mobility_for_each_nm_of_path_cm2_V_s": 0.644}, "r²SCAN with spin–orbit coupling": {"sign": "as of electrons", "Hall_density_1e22_per_cm3": 9.61, "Hall_density_per_atom": 1.76, "Hall_mobility_for_each_nm_of_path_cm2_V_s": 0.613}}, "by_band_in_r²SCAN_for_equal_paths": {"about": "The bands near the Fermi level, upwards in energy, but for those with next to no part. Two that a screw axis sticks together on a face of the zone count as one.", "bands": [{"percent_of_the_conductivity": 14.2, "part_of_the_mean_Hall_coefficient_1e-10_m3_C": 1.0}, {"percent_of_the_conductivity": 42.6, "part_of_the_mean_Hall_coefficient_1e-10_m3_C": -0.938}, {"percent_of_the_conductivity": 24.2, "part_of_the_mean_Hall_coefficient_1e-10_m3_C": -0.346}, {"percent_of_the_conductivity": 19.1, "part_of_the_mean_Hall_coefficient_1e-10_m3_C": -0.3}]}, "magnetoresistance": {"about": "The rise of the resistivity in a field, in % and to no finer than 0.001, for equal paths. It depends only on the field times the path. A mean is over fields and currents along x, y and z. These values have no lab check.", "transverse_mean": {"r²SCAN": {"100 T nm": 0.96, "1000 T nm": 34.0}, "PBEsol": {"100 T nm": 0.93, "1000 T nm": 32.0}, "LAK": {"100 T nm": 0.96, "1000 T nm": 34.0}, "HSE06": {"100 T nm": 0.95, "1000 T nm": 34.0}, "r²SCAN with spin–orbit coupling": {"100 T nm": 0.74, "1000 T nm": 33.0}}, "longitudinal_mean": {"r²SCAN": {"100 T nm": 0.25, "1000 T nm": 9.8}, "PBEsol": {"100 T nm": 0.25, "1000 T nm": 9.5}, "LAK": {"100 T nm": 0.25, "1000 T nm": 10.0}, "HSE06": {"100 T nm": 0.26, "1000 T nm": 11.0}, "r²SCAN with spin–orbit coupling": {"100 T nm": 0.21, "1000 T nm": 10.0}}, "in_r²SCAN_at_100_T_nm": {"field along x": {"current along x": 0.16, "current along y": 0.27, "current along z": 2.2}, "field along y": {"current along x": 0.27, "current along y": 0.16, "current along z": 2.2}, "field along z": {"current along x": 0.41, "current along y": 0.41, "current along z": 0.42}}}, "Fermi_surface": {"r²SCAN": {"rho_lambda_1e-16_ohm_m2": {"along a": 8.15, "along c": 25.0, "mean": 10.5}, "mean_speed_1e5_m_s": 5.33, "ballistic_conductance_1e15_S_m2": {"(001)": 0.373, "(100)": 0.827, "(110)": 0.824, "(101)": 0.806, "(111)": 0.812}}, "PBEsol": {"rho_lambda_1e-16_ohm_m2": {"along a": 8.08, "along c": 21.5, "mean": 10.2}, "mean_speed_1e5_m_s": 5.16, "ballistic_conductance_1e15_S_m2": {"(001)": 0.412, "(100)": 0.838, "(110)": 0.838, "(101)": 0.82, "(111)": 0.828}}, "LAK": {"rho_lambda_1e-16_ohm_m2": {"along a": 8.18, "along c": 27.0, "mean": 10.7}, "mean_speed_1e5_m_s": 5.26, "ballistic_conductance_1e15_S_m2": {"(001)": 0.353, "(100)": 0.822, "(110)": 0.816, "(101)": 0.799, "(111)": 0.803}}, "HSE06": {"rho_lambda_1e-16_ohm_m2": {"along a": 8.47, "along c": 28.6, "mean": 11.1}, "mean_speed_1e5_m_s": 6.61, "ballistic_conductance_1e15_S_m2": {"(001)": 0.331, "(100)": 0.798, "(110)": 0.784, "(101)": 0.775, "(111)": 0.771}}, "r²SCAN with spin–orbit coupling": {"rho_lambda_1e-16_ohm_m2": {"along a": 8.18, "along c": 25.9, "mean": 10.6}, "mean_speed_1e5_m_s": 5.29, "ballistic_conductance_1e15_S_m2": {"(001)": 0.364, "(100)": 0.822, "(110)": 0.82, "(101)": 0.799, "(111)": 0.808}}}, "at_0_K": {"Hall_coefficient_1e-10_m3_C": {"r²SCAN": {"equal_mean_free_paths": {"field along a": -1.07, "field along c": 0.421, "mean": -0.573}, "equal_relaxation_times": {"field along a": -0.842, "field along c": -0.183, "mean": -0.622}}}, "largest_change_of_a_component_with_finer_meshes_and_sheets_in_r²SCAN": {"equal_mean_free_paths": {"1e-10_m3_C": 0.001, "percent_of_the_largest_component": 0.1}, "equal_relaxation_times": {"1e-10_m3_C": 0.001, "percent_of_the_largest_component": 0.2}}}, "copper_calculated_likewise": {"Hall_coefficient_at_295_K_1e-10_m3_C": {"with_the_phonons'_scattering": {"r²SCAN": -0.399, "PBEsol": -0.389, "RPBE": -0.477}, "equal_mean_free_paths": {"r²SCAN": -0.357, "PBEsol": -0.358, "LAK": -0.35, "HSE06": -0.375}, "equal_relaxation_times": {"r²SCAN": -0.452, "PBEsol": -0.453, "LAK": -0.444, "HSE06": -0.472}}, "transverse_magnetoresistance_at_100_T_nm_percent": {"r²SCAN": 0.027, "PBEsol": 0.027, "LAK": 0.027, "HSE06": 0.028}}, "structure_in_r²SCAN": {"conventional_cell": {"lengths_A": [3.9048, 3.9048, 12.0376], "angles_deg": [90.0, 90.0, 90.0]}, "primitive_vectors_A": [[-1.9524, 1.9524, 6.0188], [1.9524, -1.9524, 6.0188], [1.9524, 1.9524, -6.0188]], "fractional_sites": [["Ba", 0.0, 0.0, 0.0], ["Ni", 0.75, 0.25, 0.5], ["Ni", 0.25, 0.75, 0.5], ["P", 0.3398, 0.3398, 0.0], ["P", 0.6602, 0.6602, 0.0]]}, "notes_on_the_results": {"doubts": ["In HSE06 the program warned of a possible lower state, with a gap or unpaired spins, though true metals can get that warning too. None was searched for.", "For a field along at least one axis, the Hall coefficient's sign depends on the scattering.", "In r²SCAN its bands' parts of the mean Hall coefficient for equal paths nearly cancel, so unequal scattering could change even its sign.", "In r²SCAN its ρλ differs 3.1-fold between directions, so a polycrystal's Hall coefficient can lie far from this mean."]}, "run_times": ["r²SCAN relaxation of the crystal, with a search for lower electronic states, in our DFT code (5 atoms): 548 s on 32 vCPUs (AMD EPYC 9755).", "r²SCAN Fermi sheets at 295 K, with their orbits in a magnetic field, in our DFT code (5 atoms): 789 s on 16 vCPUs (AMD EPYC 9755).", "r²SCAN Fermi sheets at 0 K, with their orbits in a magnetic field, in our DFT code, 2 runs (5 atoms): 49 to 87 s each on 16 vCPUs (AMD EPYC 9755, Intel Xeon).", "PBEsol Fermi sheets at 295 K, with their orbits in a magnetic field, in our DFT code (5 atoms): 292 s on 16 vCPUs (AMD EPYC 9755).", "LAK Fermi sheets at 295 K, with their orbits in a magnetic field, in our DFT code (5 atoms): 290 s on 16 vCPUs (Intel Xeon).", "HSE06 Fermi sheets at 295 K, with their orbits in a magnetic field, in our DFT code (5 atoms): 210 s on 16 vCPUs (Intel Xeon).", "r²SCAN with spin–orbit coupling Fermi sheets at 295 K, with their orbits in a magnetic field, in our DFT code (5 atoms): 144 s on 16 vCPUs (AMD EPYC)."]}